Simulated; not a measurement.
{"formula": "Y3Si3O10F", "space_group": "P2_1/c", "property": "infrared spectrum", "method": {"name": "r²SCAN, from the harmonic vibrations at Γ and the Born charges", "program": "dft", "known_error": "In our tests of r²SCAN on 200 measured infrared and Raman lines of 41 crystals, half of the frequencies were within 1.6% and nine in ten within 7%, soft ones worst, but no intensity was compared with a measurement."}, "notes": ["By symmetry, the optical modes are 51Ag + 51Bg, seen in Raman spectra alone; and 50Au + 49Bu, seen in infrared spectra alone.", "Only a few kinds of bond are examined in naming a mode's motion, so it may also stretch others.", "The lines are at their harmonic, transverse frequencies. Stability away from Γ wasn't calculated. Intensities are areas, averaged over directions and for a mole of the formula as it's written. A relative one has the largest as 100, and is null where symmetry forbids the line. Brackets give the direction of the field that is absorbed. Only the main shares of the kinetic energy are given.", "The remaining notes are on the crystal's structure and ground state.", "The gap in r²SCAN is typically 20 to 30% too narrow, by our tests."], "caution": "Some of these results are doubtful; see the notes after them.", "values": {"infrared_active_lines": 99, "strongest_line_cm-1": 896, "its_intensity_km_per_mol": 964, "total_intensity_km_per_mol": 12984, "highest_polar_longitudinal_frequency_cm-1": 1078, "lines": [{"frequency_cm-1": 73, "symmetry": "Au (∥ b)", "relative_intensity": 0, "raman_active": false, "kinetic_energy": "Y 62%, O 24%"}, {"frequency_cm-1": 88, "symmetry": "Ag", "relative_intensity": null, "raman_active": true, "kinetic_energy": "Y 46%, O 32%, Si 19%"}, {"frequency_cm-1": 95, "symmetry": "Ag", "relative_intensity": null, "raman_active": true, "kinetic_energy": "Y 64%, O 22%"}, {"frequency_cm-1": 99, "symmetry": "Bu (⊥ b)", "relative_intensity": 0, "raman_active": false, "kinetic_energy": "Y 66%, O 22%"}, {"frequency_cm-1": 100, "symmetry": "Ag", "relative_intensity": null, "raman_active": true, "kinetic_energy": "Y 73%"}, {"frequency_cm-1": 101, "symmetry": "Bg", "relative_intensity": null, "raman_active": true, "kinetic_energy": "Y 66%, O 23%"}, {"frequency_cm-1": 104, "symmetry": "Au (∥ b)", "relative_intensity": 1, "raman_active": false, "kinetic_energy": "Y 69%, O 23%"}, {"frequency_cm-1": 106, "symmetry": "Bu (⊥ b)", "relative_intensity": 2, "raman_active": false, "kinetic_energy": "Y 49%, O 43%"}, {"frequency_cm-1": 107, "symmetry": "Bg", "relative_intensity": null, "raman_active": true, "kinetic_energy": "Y 53%, O 33%"}, {"frequency_cm-1": 116, "symmetry": "Bg", "relative_intensity": null, "raman_active": true, "kinetic_energy": "Y 68%, O 19%"}, {"frequency_cm-1": 117, "symmetry": "Au (∥ b)", "relative_intensity": 0, "raman_active": false, "kinetic_energy": "Y 59%, O 22%"}, {"frequency_cm-1": 119, "symmetry": "Bu (⊥ b)", "relative_intensity": 4, "raman_active": false, "kinetic_energy": "Y 75%, O 20%"}, {"frequency_cm-1": 123, "symmetry": "Ag", "relative_intensity": null, "raman_active": true, "kinetic_energy": "Y 60%, O 26%"}, {"frequency_cm-1": 125, "symmetry": "Au (∥ b)", "relative_intensity": 0, "raman_active": false, "kinetic_energy": "Y 67%"}, {"frequency_cm-1": 126, "symmetry": "Bg", "relative_intensity": null, "raman_active": true, "kinetic_energy": "Y 40%, O 32%, F 15%"}, {"frequency_cm-1": 129, "symmetry": "Bu (⊥ b)", "relative_intensity": 5, "raman_active": false, "kinetic_energy": "Y 61%, O 28%"}, {"frequency_cm-1": 133, "symmetry": "Ag", "relative_intensity": null, "raman_active": true, "kinetic_energy": "Y 71%, O 20%"}, {"frequency_cm-1": 135, "symmetry": "Bg", "relative_intensity": null, "raman_active": true, "kinetic_energy": "Y 53%, F 22%, O 19%"}, {"frequency_cm-1": 136, "symmetry": "Au (∥ b)", "relative_intensity": 2, "raman_active": false, "kinetic_energy": "O 45%, Y 33%"}, {"frequency_cm-1": 142, "symmetry": "Au (∥ b)", "relative_intensity": 3, "raman_active": false, "kinetic_energy": "Y 46%, O 36%"}, {"frequency_cm-1": 144, "symmetry": "Ag", "relative_intensity": null, "raman_active": true, "kinetic_energy": "Y 44%, O 25%, F 20%"}, {"frequency_cm-1": 148, "symmetry": "Ag", "relative_intensity": null, "raman_active": true, "kinetic_energy": "Y 43%, O 37%"}, {"frequency_cm-1": 149, "symmetry": "Bu (⊥ b)", "relative_intensity": 0, "raman_active": false, "kinetic_energy": "Y 57%, O 28%"}, {"frequency_cm-1": 152, "symmetry": "Bg", "relative_intensity": null, "raman_active": true, "kinetic_energy": "Y 62%, O 26%"}, {"frequency_cm-1": 153, "symmetry": "Ag", "relative_intensity": null, "raman_active": true, "kinetic_energy": "O 50%, Y 29%"}, {"frequency_cm-1": 153, "symmetry": "Bu (⊥ b)", "relative_intensity": 0, "raman_active": false, "kinetic_energy": "Y 59%, O 23%"}, {"frequency_cm-1": 156, "symmetry": "Bg", "relative_intensity": null, "raman_active": true, "kinetic_energy": "O 39%, Y 36%, Si 21%"}, {"frequency_cm-1": 159, "symmetry": "Au (∥ b)", "relative_intensity": 9, "raman_active": false, "kinetic_energy": "Y 47%, O 40%"}, {"frequency_cm-1": 169, "symmetry": "Au (∥ b)", "relative_intensity": 0, "raman_active": false, "kinetic_energy": "O 53%, Y 36%"}, {"frequency_cm-1": 170, "symmetry": "Bg", "relative_intensity": null, "raman_active": true, "kinetic_energy": "O 54%, Y 26%, F 17%"}, {"frequency_cm-1": 170, "symmetry": "Ag", "relative_intensity": null, "raman_active": true, "kinetic_energy": "Y 62%, O 28%"}, {"frequency_cm-1": 171, "symmetry": "Au (∥ b)", "relative_intensity": 0, "raman_active": false, "kinetic_energy": "O 53%, Y 18%, Si 15%"}, {"frequency_cm-1": 174, "symmetry": "Bu (⊥ b)", "relative_intensity": 6, "raman_active": false, "kinetic_energy": "F 49%, O 25%, Y 19%"}, {"frequency_cm-1": 177, "symmetry": "Bg", "relative_intensity": null, "raman_active": true, "kinetic_energy": "Y 54%, O 35%"}, {"frequency_cm-1": 179, "symmetry": "Au (∥ b)", "relative_intensity": 0, "raman_active": false, "kinetic_energy": "Y 56%, O 37%"}, {"frequency_cm-1": 183, "symmetry": "Ag", "relative_intensity": null, "raman_active": true, "kinetic_energy": "O 79%", "motion": "bends Si₃O₁₀ groups"}, {"frequency_cm-1": 183, "symmetry": "Bu (⊥ b)", "relative_intensity": 9, "raman_active": false, "kinetic_energy": "O 44%, Y 38%, Si 17%"}, {"frequency_cm-1": 186, "symmetry": "Bg", "relative_intensity": null, "raman_active": true, "kinetic_energy": "Y 51%, O 37%"}, {"frequency_cm-1": 188, "symmetry": "Bg", "relative_intensity": null, "raman_active": true, "kinetic_energy": "O 52%, Y 27%"}, {"frequency_cm-1": 188, "symmetry": "Bu (⊥ b)", "relative_intensity": 5, "raman_active": false, "kinetic_energy": "O 52%, Y 26%"}, {"frequency_cm-1": 190, "symmetry": "Bu (⊥ b)", "relative_intensity": 1, "raman_active": false, "kinetic_energy": "O 73%", "motion": "bends Si₃O₁₀ groups"}, {"frequency_cm-1": 192, "symmetry": "Ag", "relative_intensity": null, "raman_active": true, "kinetic_energy": "O 50%, Y 29%, Si 20%"}, {"frequency_cm-1": 194, "symmetry": "Au (∥ b)", "relative_intensity": 0, "raman_active": false, "kinetic_energy": "Y 41%, O 39%"}, {"frequency_cm-1": 198, "symmetry": "Ag", "relative_intensity": null, "raman_active": true, "kinetic_energy": "O 46%, Y 43%"}, {"frequency_cm-1": 201, "symmetry": "Bg", "relative_intensity": null, "raman_active": true, "kinetic_energy": "Y 40%, O 38%"}, {"frequency_cm-1": 202, "symmetry": "Au (∥ b)", "relative_intensity": 5, "raman_active": false, "kinetic_energy": "O 62%, Y 19%"}, {"frequency_cm-1": 205, "symmetry": "Bu (⊥ b)", "relative_intensity": 11, "raman_active": false, "kinetic_energy": "O 50%, Y 42%"}, {"frequency_cm-1": 206, "symmetry": "Bg", "relative_intensity": null, "raman_active": true, "kinetic_energy": "O 58%, Y 31%"}, {"frequency_cm-1": 208, "symmetry": "Ag", "relative_intensity": null, "raman_active": true, "kinetic_energy": "O 45%, Y 28%, F 21%"}, {"frequency_cm-1": 211, "symmetry": "Bu (⊥ b)", "relative_intensity": 1, "raman_active": false, "kinetic_energy": "O 59%, Y 30%"}, {"frequency_cm-1": 214, "symmetry": "Bg", "relative_intensity": null, "raman_active": true, "kinetic_energy": "O 46%, Y 30%, Si 18%"}, {"frequency_cm-1": 217, "symmetry": "Au (∥ b)", "relative_intensity": 1, "raman_active": false, "kinetic_energy": "O 51%, Y 31%, Si 17%"}, {"frequency_cm-1": 218, "symmetry": "Bg", "relative_intensity": null, "raman_active": true, "kinetic_energy": "Y 52%, O 42%"}, {"frequency_cm-1": 219, "symmetry": "Ag", "relative_intensity": null, "raman_active": true, "kinetic_energy": "O 60%, Si 20%"}, {"frequency_cm-1": 222, "symmetry": "Bu (⊥ b)", "relative_intensity": 14, "raman_active": false, "kinetic_energy": "O 65%, Y 21%", "motion": "bends Si₃O₁₀ groups"}, {"frequency_cm-1": 222, "symmetry": "Ag", "relative_intensity": null, "raman_active": true, "kinetic_energy": "Y 41%, O 40%"}, {"frequency_cm-1": 224, "symmetry": "Au (∥ b)", "relative_intensity": 36, "raman_active": false, "kinetic_energy": "O 50%, Y 41%"}, {"frequency_cm-1": 226, "symmetry": "Bu (⊥ b)", "relative_intensity": 5, "raman_active": false, "kinetic_energy": "O 44%, Y 42%"}, {"frequency_cm-1": 228, "symmetry": "Ag", "relative_intensity": null, "raman_active": true, "kinetic_energy": "O 48%, Y 32%, Si 20%"}, {"frequency_cm-1": 235, "symmetry": "Au (∥ b)", "relative_intensity": 2, "raman_active": false, "kinetic_energy": "Y 47%, O 41%"}, {"frequency_cm-1": 237, "symmetry": "Bu (⊥ b)", "relative_intensity": 42, "raman_active": false, "kinetic_energy": "O 49%, Y 38%"}, {"frequency_cm-1": 241, "symmetry": "Bg", "relative_intensity": null, "raman_active": true, "kinetic_energy": "O 51%, Y 33%"}, {"frequency_cm-1": 244, "symmetry": "Ag", "relative_intensity": null, "raman_active": true, "kinetic_energy": "O 52%, Y 33%"}, {"frequency_cm-1": 249, "symmetry": "Bg", "relative_intensity": null, "raman_active": true, "kinetic_energy": "O 57%, Y 28%"}, {"frequency_cm-1": 249, "symmetry": "Au (∥ b)", "relative_intensity": 7, "raman_active": false, "kinetic_energy": "O 66%, Y 22%"}, {"frequency_cm-1": 254, "symmetry": "Ag", "relative_intensity": null, "raman_active": true, "kinetic_energy": "O 54%, Y 34%"}, {"frequency_cm-1": 258, "symmetry": "Bu (⊥ b)", "relative_intensity": 2, "raman_active": false, "kinetic_energy": "O 46%, Y 30%"}, {"frequency_cm-1": 261, "symmetry": "Au (∥ b)", "relative_intensity": 0, "raman_active": false, "kinetic_energy": "O 61%"}, {"frequency_cm-1": 263, "symmetry": "Bg", "relative_intensity": null, "raman_active": true, "kinetic_energy": "O 58%, Y 18%"}, {"frequency_cm-1": 264, "symmetry": "Au (∥ b)", "relative_intensity": 11, "raman_active": false, "kinetic_energy": "O 48%, Y 37%"}, {"frequency_cm-1": 272, "symmetry": "Ag", "relative_intensity": null, "raman_active": true, "kinetic_energy": "O 50%, Y 30%"}, {"frequency_cm-1": 275, "symmetry": "Bu (⊥ b)", "relative_intensity": 38, "raman_active": false, "kinetic_energy": "O 55%, Y 25%", "motion": "stretches Y–O"}, {"frequency_cm-1": 277, "symmetry": "Bu (⊥ b)", "relative_intensity": 25, "raman_active": false, "kinetic_energy": "O 49%, F 25%, Y 16%"}, {"frequency_cm-1": 277, "symmetry": "Bg", "relative_intensity": null, "raman_active": true, "kinetic_energy": "O 44%, Y 43%"}, {"frequency_cm-1": 288, "symmetry": "Ag", "relative_intensity": null, "raman_active": true, "kinetic_energy": "O 65%, Y 17%", "motion": "bends Si₃O₁₀ groups"}, {"frequency_cm-1": 289, "symmetry": "Au (∥ b)", "relative_intensity": 0, "raman_active": false, "kinetic_energy": "O 71%, Si 16%", "motion": "bends Si₃O₁₀ groups"}, {"frequency_cm-1": 295, "symmetry": "Bg", "relative_intensity": null, "raman_active": true, "kinetic_energy": "O 64%, Si 17%", "motion": "stretches Y–O"}, {"frequency_cm-1": 296, "symmetry": "Au (∥ b)", "relative_intensity": 13, "raman_active": false, "kinetic_energy": "O 60%, Y 19%, Si 15%", "motion": "stretches Y–O"}, {"frequency_cm-1": 297, "symmetry": "Bu (⊥ b)", "relative_intensity": 16, "raman_active": false, "kinetic_energy": "O 64%, Si 20%", "motion": "bends Si₃O₁₀ groups"}, {"frequency_cm-1": 300, "symmetry": "Ag", "relative_intensity": null, "raman_active": true, "kinetic_energy": "O 68%", "motion": "bends Si₃O₁₀ groups"}, {"frequency_cm-1": 301, "symmetry": "Ag", "relative_intensity": null, "raman_active": true, "kinetic_energy": "O 67%, Y 19%", "motion": "bends Si₃O₁₀ groups"}, {"frequency_cm-1": 308, "symmetry": "Au (∥ b)", "relative_intensity": 0, "raman_active": false, "kinetic_energy": "O 81%", "motion": "bends Si₃O₁₀ groups"}, {"frequency_cm-1": 309, "symmetry": "Bg", "relative_intensity": null, "raman_active": true, "kinetic_energy": "O 62%, F 21%"}, {"frequency_cm-1": 309, "symmetry": "Au (∥ b)", "relative_intensity": 0, "raman_active": false, "kinetic_energy": "O 58%, F 21%"}, {"frequency_cm-1": 313, "symmetry": "Bu (⊥ b)", "relative_intensity": 12, "raman_active": false, "kinetic_energy": "O 83%", "motion": "bends Si₃O₁₀ groups"}, {"frequency_cm-1": 319, "symmetry": "Bg", "relative_intensity": null, "raman_active": true, "kinetic_energy": "O 90%", "motion": "bends Si₃O₁₀ groups"}, {"frequency_cm-1": 321, "symmetry": "Ag", "relative_intensity": null, "raman_active": true, "kinetic_energy": "O 74%", "motion": "bends Si₃O₁₀ groups"}, {"frequency_cm-1": 321, "symmetry": "Ag", "relative_intensity": null, "raman_active": true, "kinetic_energy": "O 41%, F 39%", "motion": "stretches Y–F and Y–O"}, {"frequency_cm-1": 323, "symmetry": "Bu (⊥ b)", "relative_intensity": 15, "raman_active": false, "kinetic_energy": "O 55%, F 20%, Y 17%"}, {"frequency_cm-1": 330, "symmetry": "Au (∥ b)", "relative_intensity": 0, "raman_active": false, "kinetic_energy": "O 49%, F 31%"}, {"frequency_cm-1": 331, "symmetry": "Bg", "relative_intensity": null, "raman_active": true, "kinetic_energy": "O 63%, Y 18%", "motion": "bends Si₃O₁₀ groups"}, {"frequency_cm-1": 339, "symmetry": "Bg", "relative_intensity": null, "raman_active": true, "kinetic_energy": "O 45%, F 31%, Si 18%", "motion": "bends Si₃O₁₀ groups"}, {"frequency_cm-1": 343, "symmetry": "Bu (⊥ b)", "relative_intensity": 0, "raman_active": false, "kinetic_energy": "O 69%, F 16%", "motion": "bends Si₃O₁₀ groups"}, {"frequency_cm-1": 346, "symmetry": "Bg", "relative_intensity": null, "raman_active": true, "kinetic_energy": "O 77%", "motion": "bends Si₃O₁₀ groups"}, {"frequency_cm-1": 349, "symmetry": "Au (∥ b)", "relative_intensity": 1, "raman_active": false, "kinetic_energy": "O 66%", "motion": "stretches Y–O"}, {"frequency_cm-1": 353, "symmetry": "Ag", "relative_intensity": null, "raman_active": true, "kinetic_energy": "O 83%", "motion": "bends Si₃O₁₀ groups"}, {"frequency_cm-1": 354, "symmetry": "Bu (⊥ b)", "relative_intensity": 10, "raman_active": false, "kinetic_energy": "O 82%", "motion": "bends Si₃O₁₀ groups"}, {"frequency_cm-1": 362, "symmetry": "Bu (⊥ b)", "relative_intensity": 11, "raman_active": false, "kinetic_energy": "O 80%", "motion": "bends Si₃O₁₀ groups"}, {"frequency_cm-1": 369, "symmetry": "Bg", "relative_intensity": null, "raman_active": true, "kinetic_energy": "O 82%", "motion": "bends Si₃O₁₀ groups"}, {"frequency_cm-1": 370, "symmetry": "Au (∥ b)", "relative_intensity": 0, "raman_active": false, "kinetic_energy": "O 85%", "motion": "bends Si₃O₁₀ groups"}, {"frequency_cm-1": 371, "symmetry": "Au (∥ b)", "relative_intensity": 2, "raman_active": false, "kinetic_energy": "O 86%", "motion": "bends Si₃O₁₀ groups"}, {"frequency_cm-1": 372, "symmetry": "Bg", "relative_intensity": null, "raman_active": true, "kinetic_energy": "O 84%", "motion": "bends Si₃O₁₀ groups"}, {"frequency_cm-1": 382, "symmetry": "Ag", "relative_intensity": null, "raman_active": true, "kinetic_energy": "O 79%", "motion": "bends Si₃O₁₀ groups"}, {"frequency_cm-1": 385, "symmetry": "Bu (⊥ b)", "relative_intensity": 2, "raman_active": false, "kinetic_energy": "O 87%", "motion": "bends Si₃O₁₀ groups"}, {"frequency_cm-1": 390, "symmetry": "Ag", "relative_intensity": null, "raman_active": true, "kinetic_energy": "O 83%", "motion": "bends Si₃O₁₀ groups"}, {"frequency_cm-1": 402, "symmetry": "Bu (⊥ b)", "relative_intensity": 21, "raman_active": false, "kinetic_energy": "O 67%", "motion": "bends Si₃O₁₀ groups"}, {"frequency_cm-1": 405, "symmetry": "Bg", "relative_intensity": null, "raman_active": true, "kinetic_energy": "O 67%, F 19%", "motion": "bends Si₃O₁₀ groups"}, {"frequency_cm-1": 411, "symmetry": "Ag", "relative_intensity": null, "raman_active": true, "kinetic_energy": "O 59%, F 24%", "motion": "bends Si₃O₁₀ groups"}, {"frequency_cm-1": 411, "symmetry": "Au (∥ b)", "relative_intensity": 10, "raman_active": false, "kinetic_energy": "F 77%, O 18%", "motion": "stretches Y–F"}, {"frequency_cm-1": 417, "symmetry": "Bu (⊥ b)", "relative_intensity": 0, "raman_active": false, "kinetic_energy": "O 46%, F 41%", "motion": "stretches Y–F and Y–O"}, {"frequency_cm-1": 417, "symmetry": "Au (∥ b)", "relative_intensity": 13, "raman_active": false, "kinetic_energy": "O 76%, Si 21%", "motion": "bends Si₃O₁₀ groups"}, {"frequency_cm-1": 419, "symmetry": "Ag", "relative_intensity": null, "raman_active": true, "kinetic_energy": "O 75%, Si 20%", "motion": "bends Si₃O₁₀ groups"}, {"frequency_cm-1": 420, "symmetry": "Bg", "relative_intensity": null, "raman_active": true, "kinetic_energy": "O 66%, F 20%", "motion": "bends Si₃O₁₀ groups"}, {"frequency_cm-1": 425, "symmetry": "Ag", "relative_intensity": null, "raman_active": true, "kinetic_energy": "O 84%", "motion": "bends Si₃O₁₀ groups"}, {"frequency_cm-1": 427, "symmetry": "Au (∥ b)", "relative_intensity": 1, "raman_active": false, "kinetic_energy": "O 73%, Si 21%", "motion": "bends Si₃O₁₀ groups"}, {"frequency_cm-1": 433, "symmetry": "Bu (⊥ b)", "relative_intensity": 4, "raman_active": false, "kinetic_energy": "O 56%, F 27%, Si 16%", "motion": "bends Si₃O₁₀ groups"}, {"frequency_cm-1": 436, "symmetry": "Ag", "relative_intensity": null, "raman_active": true, "kinetic_energy": "F 55%, O 28%, Si 15%", "motion": "stretches Y–F"}, {"frequency_cm-1": 441, "symmetry": "Bu (⊥ b)", "relative_intensity": 2, "raman_active": false, "kinetic_energy": "O 75%, Si 17%", "motion": "bends Si₃O₁₀ groups"}, {"frequency_cm-1": 441, "symmetry": "Au (∥ b)", "relative_intensity": 6, "raman_active": false, "kinetic_energy": "O 77%, Si 20%", "motion": "bends Si₃O₁₀ groups"}, {"frequency_cm-1": 442, "symmetry": "Bg", "relative_intensity": null, "raman_active": true, "kinetic_energy": "O 83%", "motion": "bends Si₃O₁₀ groups"}, {"frequency_cm-1": 450, "symmetry": "Ag", "relative_intensity": null, "raman_active": true, "kinetic_energy": "O 94%", "motion": "bends Si₃O₁₀ groups"}, {"frequency_cm-1": 451, "symmetry": "Bg", "relative_intensity": null, "raman_active": true, "kinetic_energy": "O 62%, Si 19%, F 15%", "motion": "bends Si₃O₁₀ groups"}, {"frequency_cm-1": 452, "symmetry": "Au (∥ b)", "relative_intensity": 18, "raman_active": false, "kinetic_energy": "O 68%, Si 26%", "motion": "bends Si₃O₁₀ groups"}, {"frequency_cm-1": 458, "symmetry": "Ag", "relative_intensity": null, "raman_active": true, "kinetic_energy": "O 67%, Si 29%", "motion": "bends Si₃O₁₀ groups"}, {"frequency_cm-1": 461, "symmetry": "Bu (⊥ b)", "relative_intensity": 9, "raman_active": false, "kinetic_energy": "O 69%, Si 27%", "motion": "bends Si₃O₁₀ groups"}, {"frequency_cm-1": 464, "symmetry": "Bg", "relative_intensity": null, "raman_active": true, "kinetic_energy": "O 72%", "motion": "bends Si₃O₁₀ groups"}, {"frequency_cm-1": 473, "symmetry": "Bu (⊥ b)", "relative_intensity": 2, "raman_active": false, "kinetic_energy": "O 73%, Si 24%", "motion": "bends Si₃O₁₀ groups"}, {"frequency_cm-1": 474, "symmetry": "Au (∥ b)", "relative_intensity": 0, "raman_active": false, "kinetic_energy": "O 87%", "motion": "bends Si₃O₁₀ groups"}, {"frequency_cm-1": 475, "symmetry": "Bg", "relative_intensity": null, "raman_active": true, "kinetic_energy": "O 75%, Si 18%", "motion": "bends Si₃O₁₀ groups"}, {"frequency_cm-1": 480, "symmetry": "Au (∥ b)", "relative_intensity": 26, "raman_active": false, "kinetic_energy": "O 77%, Si 19%", "motion": "bends Si₃O₁₀ groups"}, {"frequency_cm-1": 481, "symmetry": "Bg", "relative_intensity": null, "raman_active": true, "kinetic_energy": "O 69%, Si 21%", "motion": "bends Si₃O₁₀ groups"}, {"frequency_cm-1": 486, "symmetry": "Ag", "relative_intensity": null, "raman_active": true, "kinetic_energy": "O 80%", "motion": "bends Si₃O₁₀ groups"}, {"frequency_cm-1": 493, "symmetry": "Bu (⊥ b)", "relative_intensity": 36, "raman_active": false, "kinetic_energy": "O 74%, Si 22%", "motion": "bends Si₃O₁₀ groups"}, {"frequency_cm-1": 503, "symmetry": "Ag", "relative_intensity": null, "raman_active": true, "kinetic_energy": "O 80%, Si 18%", "motion": "bends Si₃O₁₀ groups"}, {"frequency_cm-1": 503, "symmetry": "Bu (⊥ b)", "relative_intensity": 18, "raman_active": false, "kinetic_energy": "O 83%", "motion": "bends Si₃O₁₀ groups"}, {"frequency_cm-1": 506, "symmetry": "Bg", "relative_intensity": null, "raman_active": true, "kinetic_energy": "O 75%, Si 22%", "motion": "bends Si₃O₁₀ groups"}, {"frequency_cm-1": 514, "symmetry": "Au (∥ b)", "relative_intensity": 25, "raman_active": false, "kinetic_energy": "O 74%, Si 23%", "motion": "bends Si₃O₁₀ groups"}, {"frequency_cm-1": 521, "symmetry": "Ag", "relative_intensity": null, "raman_active": true, "kinetic_energy": "O 77%, Si 20%", "motion": "bends Si₃O₁₀ groups"}, {"frequency_cm-1": 529, "symmetry": "Au (∥ b)", "relative_intensity": 0, "raman_active": false, "kinetic_energy": "O 75%, Si 21%", "motion": "bends Si₃O₁₀ groups"}, {"frequency_cm-1": 530, "symmetry": "Bg", "relative_intensity": null, "raman_active": true, "kinetic_energy": "O 80%, Si 19%", "motion": "bends Si₃O₁₀ groups"}, {"frequency_cm-1": 534, "symmetry": "Bu (⊥ b)", "relative_intensity": 3, "raman_active": false, "kinetic_energy": "O 73%, Si 25%", "motion": "bends Si₃O₁₀ groups"}, {"frequency_cm-1": 536, "symmetry": "Ag", "relative_intensity": null, "raman_active": true, "kinetic_energy": "O 79%, Si 19%", "motion": "bends Si₃O₁₀ groups"}, {"frequency_cm-1": 539, "symmetry": "Bu (⊥ b)", "relative_intensity": 32, "raman_active": false, "kinetic_energy": "O 73%, Si 25%", "motion": "bends Si₃O₁₀ groups"}, {"frequency_cm-1": 542, "symmetry": "Au (∥ b)", "relative_intensity": 0, "raman_active": false, "kinetic_energy": "O 79%, Si 19%", "motion": "bends Si₃O₁₀ groups"}, {"frequency_cm-1": 543, "symmetry": "Bg", "relative_intensity": null, "raman_active": true, "kinetic_energy": "O 80%, Si 18%", "motion": "bends Si₃O₁₀ groups"}, {"frequency_cm-1": 553, "symmetry": "Ag", "relative_intensity": null, "raman_active": true, "kinetic_energy": "O 66%, Si 32%", "motion": "bends Si₃O₁₀ groups"}, {"frequency_cm-1": 555, "symmetry": "Bu (⊥ b)", "relative_intensity": 10, "raman_active": false, "kinetic_energy": "O 89%", "motion": "bends Si₃O₁₀ groups"}, {"frequency_cm-1": 558, "symmetry": "Au (∥ b)", "relative_intensity": 8, "raman_active": false, "kinetic_energy": "O 75%, Si 20%", "motion": "bends Si₃O₁₀ groups"}, {"frequency_cm-1": 559, "symmetry": "Bg", "relative_intensity": null, "raman_active": true, "kinetic_energy": "O 69%, Si 27%", "motion": "bends Si₃O₁₀ groups"}, {"frequency_cm-1": 569, "symmetry": "Au (∥ b)", "relative_intensity": 2, "raman_active": false, "kinetic_energy": "O 75%, Si 21%", "motion": "bends Si₃O₁₀ groups"}, {"frequency_cm-1": 570, "symmetry": "Bu (⊥ b)", "relative_intensity": 5, "raman_active": false, "kinetic_energy": "O 71%, Si 27%", "motion": "bends Si₃O₁₀ groups"}, {"frequency_cm-1": 573, "symmetry": "Ag", "relative_intensity": null, "raman_active": true, "kinetic_energy": "O 72%, Si 26%", "motion": "bends Si₃O₁₀ groups"}, {"frequency_cm-1": 575, "symmetry": "Bg", "relative_intensity": null, "raman_active": true, "kinetic_energy": "O 71%, Si 25%", "motion": "bends Si₃O₁₀ groups"}, {"frequency_cm-1": 656, "symmetry": "Bu (⊥ b)", "relative_intensity": 22, "raman_active": false, "kinetic_energy": "O 58%, Si 42%", "motion": "stretches Si–O symmetrically"}, {"frequency_cm-1": 664, "symmetry": "Bg", "relative_intensity": null, "raman_active": true, "kinetic_energy": "O 59%, Si 39%", "motion": "stretches Si–O symmetrically"}, {"frequency_cm-1": 671, "symmetry": "Ag", "relative_intensity": null, "raman_active": true, "kinetic_energy": "O 61%, Si 38%", "motion": "stretches Si–O symmetrically"}, {"frequency_cm-1": 680, "symmetry": "Au (∥ b)", "relative_intensity": 8, "raman_active": false, "kinetic_energy": "O 59%, Si 39%", "motion": "stretches Si–O symmetrically"}, {"frequency_cm-1": 716, "symmetry": "Ag", "relative_intensity": null, "raman_active": true, "kinetic_energy": "Si 53%, O 46%", "motion": "stretches Si–O"}, {"frequency_cm-1": 721, "symmetry": "Au (∥ b)", "relative_intensity": 3, "raman_active": false, "kinetic_energy": "O 51%, Si 48%", "motion": "stretches Si–O"}, {"frequency_cm-1": 727, "symmetry": "Bu (⊥ b)", "relative_intensity": 25, "raman_active": false, "kinetic_energy": "O 51%, Si 48%", "motion": "stretches Si–O"}, {"frequency_cm-1": 729, "symmetry": "Bg", "relative_intensity": null, "raman_active": true, "kinetic_energy": "O 53%, Si 46%", "motion": "stretches Si–O"}, {"frequency_cm-1": 851, "symmetry": "Bu (⊥ b)", "relative_intensity": 65, "raman_active": false, "kinetic_energy": "O 76%, Si 24%", "motion": "stretches Si–O"}, {"frequency_cm-1": 851, "symmetry": "Au (∥ b)", "relative_intensity": 9, "raman_active": false, "kinetic_energy": "O 75%, Si 25%", "motion": "stretches Si–O"}, {"frequency_cm-1": 860, "symmetry": "Bg", "relative_intensity": null, "raman_active": true, "kinetic_energy": "O 84%, Si 15%", "motion": "stretches Si–O symmetrically"}, {"frequency_cm-1": 863, "symmetry": "Ag", "relative_intensity": null, "raman_active": true, "kinetic_energy": "O 84%, Si 16%", "motion": "stretches Si–O symmetrically"}, {"frequency_cm-1": 885, "symmetry": "Au (∥ b)", "relative_intensity": 39, "raman_active": false, "kinetic_energy": "O 78%, Si 22%", "motion": "stretches Si–O"}, {"frequency_cm-1": 886, "symmetry": "Bg", "relative_intensity": null, "raman_active": true, "kinetic_energy": "O 76%, Si 24%", "motion": "stretches Si–O"}, {"frequency_cm-1": 888, "symmetry": "Bu (⊥ b)", "relative_intensity": 11, "raman_active": false, "kinetic_energy": "O 76%, Si 23%", "motion": "stretches Si–O"}, {"frequency_cm-1": 888, "symmetry": "Ag", "relative_intensity": null, "raman_active": true, "kinetic_energy": "O 74%, Si 26%", "motion": "stretches Si–O"}, {"frequency_cm-1": 896, "symmetry": "Bu (⊥ b)", "relative_intensity": 100, "raman_active": false, "kinetic_energy": "O 65%, Si 35%", "motion": "stretches Si–O"}, {"frequency_cm-1": 900, "symmetry": "Au (∥ b)", "relative_intensity": 23, "raman_active": false, "kinetic_energy": "O 63%, Si 37%", "motion": "stretches Si–O antisymmetrically"}, {"frequency_cm-1": 916, "symmetry": "Au (∥ b)", "relative_intensity": 10, "raman_active": false, "kinetic_energy": "O 62%, Si 38%", "motion": "stretches Si–O antisymmetrically"}, {"frequency_cm-1": 920, "symmetry": "Bg", "relative_intensity": null, "raman_active": true, "kinetic_energy": "O 60%, Si 40%", "motion": "stretches Si–O"}, {"frequency_cm-1": 921, "symmetry": "Ag", "relative_intensity": null, "raman_active": true, "kinetic_energy": "O 63%, Si 37%", "motion": "stretches Si–O antisymmetrically"}, {"frequency_cm-1": 924, "symmetry": "Bu (⊥ b)", "relative_intensity": 72, "raman_active": false, "kinetic_energy": "O 60%, Si 40%", "motion": "stretches Si–O antisymmetrically"}, {"frequency_cm-1": 928, "symmetry": "Ag", "relative_intensity": null, "raman_active": true, "kinetic_energy": "O 60%, Si 40%", "motion": "stretches Si–O antisymmetrically"}, {"frequency_cm-1": 934, "symmetry": "Ag", "relative_intensity": null, "raman_active": true, "kinetic_energy": "O 60%, Si 40%", "motion": "stretches Si–O antisymmetrically"}, {"frequency_cm-1": 935, "symmetry": "Bg", "relative_intensity": null, "raman_active": true, "kinetic_energy": "O 63%, Si 37%", "motion": "stretches Si–O antisymmetrically"}, {"frequency_cm-1": 938, "symmetry": "Au (∥ b)", "relative_intensity": 55, "raman_active": false, "kinetic_energy": "O 59%, Si 41%", "motion": "stretches Si–O antisymmetrically"}, {"frequency_cm-1": 940, "symmetry": "Bg", "relative_intensity": null, "raman_active": true, "kinetic_energy": "O 57%, Si 42%", "motion": "stretches Si–O antisymmetrically"}, {"frequency_cm-1": 949, "symmetry": "Bu (⊥ b)", "relative_intensity": 83, "raman_active": false, "kinetic_energy": "O 65%, Si 35%", "motion": "stretches Si–O antisymmetrically"}, {"frequency_cm-1": 957, "symmetry": "Bu (⊥ b)", "relative_intensity": 4, "raman_active": false, "kinetic_energy": "O 69%, Si 31%", "motion": "stretches Si–O"}, {"frequency_cm-1": 957, "symmetry": "Ag", "relative_intensity": null, "raman_active": true, "kinetic_energy": "O 67%, Si 33%", "motion": "stretches Si–O"}, {"frequency_cm-1": 959, "symmetry": "Au (∥ b)", "relative_intensity": 18, "raman_active": false, "kinetic_energy": "O 69%, Si 31%", "motion": "stretches Si–O antisymmetrically"}, {"frequency_cm-1": 963, "symmetry": "Bg", "relative_intensity": null, "raman_active": true, "kinetic_energy": "O 72%, Si 28%", "motion": "stretches Si–O symmetrically"}, {"frequency_cm-1": 967, "symmetry": "Bu (⊥ b)", "relative_intensity": 55, "raman_active": false, "kinetic_energy": "O 59%, Si 41%", "motion": "stretches Si–O antisymmetrically"}, {"frequency_cm-1": 972, "symmetry": "Au (∥ b)", "relative_intensity": 7, "raman_active": false, "kinetic_energy": "O 69%, Si 31%", "motion": "stretches Si–O"}, {"frequency_cm-1": 973, "symmetry": "Ag", "relative_intensity": null, "raman_active": true, "kinetic_energy": "O 73%, Si 27%", "motion": "stretches Si–O"}, {"frequency_cm-1": 980, "symmetry": "Ag", "relative_intensity": null, "raman_active": true, "kinetic_energy": "O 68%, Si 32%", "motion": "stretches Si–O"}, {"frequency_cm-1": 989, "symmetry": "Bg", "relative_intensity": null, "raman_active": true, "kinetic_energy": "O 70%, Si 30%", "motion": "stretches Si–O antisymmetrically"}, {"frequency_cm-1": 997, "symmetry": "Au (∥ b)", "relative_intensity": 27, "raman_active": false, "kinetic_energy": "O 70%, Si 30%", "motion": "stretches Si–O antisymmetrically"}, {"frequency_cm-1": 1000, "symmetry": "Au (∥ b)", "relative_intensity": 0, "raman_active": false, "kinetic_energy": "O 68%, Si 32%", "motion": "stretches Si–O antisymmetrically"}, {"frequency_cm-1": 1000, "symmetry": "Bu (⊥ b)", "relative_intensity": 29, "raman_active": false, "kinetic_energy": "O 73%, Si 27%", "motion": "stretches Si–O antisymmetrically"}, {"frequency_cm-1": 1006, "symmetry": "Bu (⊥ b)", "relative_intensity": 52, "raman_active": false, "kinetic_energy": "O 62%, Si 38%", "motion": "stretches Si–O antisymmetrically"}, {"frequency_cm-1": 1014, "symmetry": "Bg", "relative_intensity": null, "raman_active": true, "kinetic_energy": "O 78%, Si 22%", "motion": "stretches Si–O"}, {"frequency_cm-1": 1020, "symmetry": "Ag", "relative_intensity": null, "raman_active": true, "kinetic_energy": "O 81%, Si 19%", "motion": "stretches Si–O"}, {"frequency_cm-1": 1030, "symmetry": "Bu (⊥ b)", "relative_intensity": 24, "raman_active": false, "kinetic_energy": "O 80%, Si 20%", "motion": "stretches Si–O"}, {"frequency_cm-1": 1033, "symmetry": "Au (∥ b)", "relative_intensity": 21, "raman_active": false, "kinetic_energy": "O 74%, Si 26%", "motion": "stretches Si–O"}, {"frequency_cm-1": 1040, "symmetry": "Ag", "relative_intensity": null, "raman_active": true, "kinetic_energy": "O 60%, Si 39%", "motion": "stretches Si–O antisymmetrically"}, {"frequency_cm-1": 1045, "symmetry": "Bg", "relative_intensity": null, "raman_active": true, "kinetic_energy": "O 61%, Si 38%", "motion": "stretches Si–O antisymmetrically"}, {"frequency_cm-1": 1053, "symmetry": "Bg", "relative_intensity": null, "raman_active": true, "kinetic_energy": "O 65%, Si 34%", "motion": "stretches Si–O antisymmetrically"}]}, "structure": {"cell": {"a": 7.331, "b": 11.161, "c": 11.934, "beta": 120.31}, "sites": [["Y", "4e", 0.0942, 0.2293, 0.1887], ["Y", "4e", 0.2444, 0.0318, 0.9817], ["Y", "4e", 0.3051, 0.098, 0.5039], ["Si", "4e", 0.2143, 0.5378, 0.2083], ["Si", "4e", 0.2165, 0.5862, 0.7407], ["Si", "4e", 0.3781, 0.7452, 0.1112], ["O", "4e", 0.0064, 0.6045, 0.1924], ["O", "4e", 0.011, 0.144, 0.8032], ["O", "4e", 0.1513, 0.0246, 0.1379], ["O", "4e", 0.1546, 0.0885, 0.6295], ["O", "4e", 0.2139, 0.6807, 0.4835], ["O", "4e", 0.3035, 0.6093, 0.1234], ["O", "4e", 0.3501, 0.55, 0.8918], ["O", "4e", 0.3875, 0.6772, 0.7317], ["O", "4e", 0.3957, 0.5218, 0.361], ["O", "4e", 0.3965, 0.2274, 0.3798], ["F", "4e", 0.2554, 0.2153, 0.0602]], "relaxed_in": "r²SCAN", "starting_structure": "a measured one from the Crystallography Open Database"}, "ground_state": {"method": "r²SCAN", "program": "dft", "energy_above_hull_meV_per_atom": 0, "magnetic_order": "none"}, "notes_on_the_results": {"notes": ["The second strongest line, at 949 cm⁻¹, is 83% as strong as the strongest, so a small error could make them change places.", "The Born charges, as means over directions and each element's atoms, are 3.79 for Y, 3.28 for Si, −1.98 for O and −1.37 for F. A line's dipole needn't follow from the mean Born charges, since their principal values run from −2.93 to −1.15 for O and from −1.86 to −0.79 for F."]}, "run_times": {"this_property": ["r²SCAN DFPT Γ-point phonons, permittivity and Born charges with their ground state (68 atoms, 12 k-points, further k-points of its own for the field's response): 8.9 min on 16 vCPUs (Intel Xeon)."]}}